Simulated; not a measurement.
{"formula": "Ni2Pt", "space_group": "Cmcm", "property": "orbital make-up of the electronic states", "method": {"name": "r²SCAN, with Löwdin's projections of the states", "program": "our DFT code", "known_error": "In our tests on 61 crystals, our DFT code and VASP agreed within 0.05 eV on a centre and 1 point on a share nine times in ten, but another choice of orbitals often changes a share by 10 to 60% of itself, and typically moves a centre by 0.1 eV, or by 0.3 for an early metal's d and 0.7 for a metal's p."}, "notes": ["Our DFT code projects the states on free atoms' orbitals, made orthogonal by Löwdin's method, and our own script averages over energy, so counts and shares are approximate.", "A shell's centre is the mean energy of the middle 80% of its filled states, over all its element's atoms, and its marks are the means around their 10% and 90% points. Its count includes its share of the bonds, so a formally empty shell has one too.", "Energies are from the Fermi level, and states are counted down to −12 eV. A shell may have gaps between its marks, so its centre is a mean and needn't be a level. Weight in a distant band can pull a mark far out, and the centre too.", "Densities of states are of both spins, and are converged to about 5%, except beside narrow peaks and in dips. Those at the Fermi level are averaged over about 0.1 eV, so beside a steep edge they take in its tail.", "The rest of the states lies in shells that aren't named, such as most elements' outer s, or in no orbital, as between the atoms. Most metals' empty p shells aren't projected on, so their neighbours' counts and shares take in part of that weight.", "These states are calculated without spin–orbit coupling, which would split Pt 5d.", "The remaining notes are on the crystal's structure and ground state.", "r²SCAN can give a metal moments that are too large, or that the real one lacks, and can choose the wrong order."], "caution": "The crystal's structure or ground state is in some doubt; see the notes after the results.", "values": {"filled_shells": {"Ni 3d": {"electrons_per_atom": 8.8, "centre_eV": -2.12, "lower_mark_eV": -4.4, "upper_mark_eV": -0.6}, "Pt 5d": {"electrons_per_atom": 9.0, "centre_eV": -3.96, "lower_mark_eV": -5.9, "upper_mark_eV": -1.0}}, "states_at_the_fermi_level_per_eV_per_atom": 1.16, "mean_states_per_eV_per_atom_in_ranges_from_the_fermi_level": {"−1.5 to 0 eV": 1.73, "−0.3 to 0 eV": 1.19, "0 to 0.3 eV": 1.18, "0 to 1.5 eV": 0.66}, "shares_at_the_fermi_level_percent": {"Ni 3d": 72, "Pt 5d": 21, "the rest": 7}, "states_at_the_fermi_level_per_eV_per_atom_of_its_element": {"Ni 3d": 1.26, "Pt 5d": 0.72}}, "structure": {"cell": {"a": 7.707, "b": 4.457, "c": 4.312}, "sites": [["Ni", "8g", 0.1692, 0.1768, 0.25], ["Pt", "4c", 0, 0.6863, 0.25]], "relaxed_in": "r²SCAN", "starting_structure": "a calculated one from the Alexandria database"}, "ground_state": {"method": "r²SCAN", "program": "our DFT code", "energy_above_hull_meV_per_atom": 60, "magnetic_order": "ferromagnetic"}, "notes_on_the_results": {"notes": ["Within 1.5 eV of the Fermi level the density of states, per eV and atom and averaged over about 0.1 eV, is highest (2.34) at −1.05 eV. Within 1.5 eV of the Fermi level it is lowest (0.29) at the upper end of that range.", "The remaining notes are on the crystal's structure and ground state.", "Another structure of this formula, one from Alexandria in space group Cmcm too but with its atoms arranged differently, lies 53 meV per atom below the crystal."]}, "run_times": {"this_property": ["Our DFT code, r²SCAN single point with density of states (6 atoms, 648 k-points, 4,335-point k-mesh for the density of states, spin-polarised): 26 s on 16 vCPUs (AMD EPYC)."]}}